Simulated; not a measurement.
{"formula": "Na2AgAlAs2", "space_group": "Ibam", "property": "electric field gradients and quadrupole couplings", "method": {"name": "r²SCAN", "program": "dft", "known_error": "In our tests on 74 crystals, 83 quadrupole couplings of various elements lay typically 10% from the measured ones, and within 25% four times in five, though small ones can be far off."}, "notes": ["The gradients are for atoms at rest. Vzz is the tensor's principal value of largest size. A coupling is the size of eQVzz/h, for the isotope's tabulated quadrupole moment Q (Stone, IAEA, INDC(NDS)-0833, 2021)."], "structure": {"cell": {"a": 5.884, "b": 14.101, "c": 6.111}, "sites": [["Na", "8j", 0.2135, 0.1752, 0], ["Ag", "4a", 0, 0, 0.25], ["Al", "4b", 0.5, 0, 0.25], ["As", "8j", 0.2094, 0.3885, 0]], "relaxed_in": "r²SCAN", "starting_structure": "a calculated one, made by putting other elements into a structure from the Materials Project or the Crystallography Open Database and relaxing it with the learned potential PET-OMat"}, "values": {"sites": {"Na": {"Vzz_1e21_V_per_m2": 0.45, "asymmetry": 0.44, "isotope": "23Na", "quadrupole_coupling_size_MHz": 1.13, "highest_NQR_line_MHz": 0.585}, "Ag": {"Vzz_1e21_V_per_m2": 1.87, "asymmetry": 0.44}, "Al": {"Vzz_1e21_V_per_m2": -0.69, "asymmetry": 0.75, "isotope": "27Al", "quadrupole_coupling_size_MHz": 2.44, "highest_NQR_line_MHz": 0.672}, "As": {"Vzz_1e21_V_per_m2": -2.93, "asymmetry": 0.22, "Vzz_axis": "at 41° to its shortest bond (to Al)", "isotope": "75As", "quadrupole_coupling_size_MHz": 22.0, "highest_NQR_line_MHz": 11.1}}}, "ground_state": {"method": "r²SCAN", "program": "dft", "energy_above_hull_meV_per_atom": 0, "magnetic_order": "none"}, "notes_on_the_results": {"notes": ["By Löwdin's projections, As's p orbital along the axis of Vzz holds 1.42 electrons, and the two across it 1.43 each on average. These counts move charge from anions to cations, so they compare only between sites with like neighbours, and to about 0.03 electron. In our tests an imbalance of under 0.2 electron followed the gradient poorly.", "The remaining notes are on the crystal's structure and ground state.", "At its size, the gap in r²SCAN is typically 20 to 40% too narrow, by our tests, and can be under half the real one."]}, "run_times": {"this_property": ["r²SCAN single point with electric field gradients (12 atoms, 147 k-points): 13 s on 4 vCPUs (Intel Xeon).", "r²SCAN single point (12 atoms, 147 k-points): 12 s on 4 vCPUs (AMD EPYC).", "Together these used 1.7 vCPU-minutes."]}}